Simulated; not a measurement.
{"formula": "Li3Cr2PaTe6", "space_group": "C2/m", "property": "relaxed structure and formation energy", "method": {"name": "r²SCAN+rVV10", "program": "dft", "known_error": "On compounds of Pa to Cm in our tests, with or without rVV10, it missed over 50 measured formation enthalpies by 0.07 to 0.08 eV per atom and 147 volumes by 2.2% on average. Its competing phases and elements may have used any of our builds. Put on one zero, their energies agreed within 0.13 meV per atom in nine of ten, but about one magnetic run in fifty ended in another state."}, "notes": ["A learned potential took the relaxation's first steps, and DFT finished it. No distortion of lower symmetry was looked for, except any that an order of spins or orbitals brings, so the crystal may be unstable against one.", "The values with spin–orbit coupling rest on a further run, with no atom moved and the spins started along c. All the others leave it out. With Pa to Cm we haven't tested the coupling's effect on the formation energy against measurement, and it can differ much between functionals and between programs.", "The hull is built from a list of measured and predicted phases of these elements, in the same method. Most of those were relaxed by a learned potential and then loosely by DFT, which in a few left the potential's cell as it was.", "In our tests the cohesive energies of 22 transition metals missed by 0.4 eV per atom on average, and a compound carries its elements' errors in proportion.", "In our tests the cohesive energies of Th to Cm missed by up to 1 eV per atom.", "The states at the Fermi level are averaged over about 0.1 eV.", "A label such as Li1 counts that element's sites, in the structure's order.", "Our list of phases has no other structure of this formula, so none was compared.", "Few compounds of Pa have been made, so a missing competing phase is likelier than usual.", "A partly filled 5f shell has several states in r²SCAN, and a calculation can end in one that is up to 0.1 eV per atom above the lowest, with another gap and another ranking of the magnetic orders. In our tests, r²SCAN's volumes for metals with moments on uranium, plutonium or americium ran from 6% too small to 15% too large.", "Protactinium has no stable isotope, so this crystal is radioactive.", "DFT can miss strong correlation in the 5f bands of protactinium, so the real states at the Fermi level may be quite different.", "r²SCAN+rVV10 can give a metal moments that are too large, or that the real one lacks, and can choose the wrong order.", "r²SCAN puts the magnetic metals Cr, Fe and Co too low in energy beside many of their compounds, so this crystal's energy above the hull may be too high."], "caution": "Some of these results are doubtful; see the notes after them.", "structure": {"cell": {"a": 7.132, "b": 12.335, "c": 7.309, "beta": 108.87}, "sites": [["Li", "2a", 0, 0, 0], ["Li", "4g", 0, 0.3395, 0], ["Cr", "4h", 0, 0.1674, 0.5], ["Pa", "2d", 0, 0.5, 0.5], ["Te", "4i", 0.2276, 0, 0.7413], ["Te", "8j", 0.2431, 0.1761, 0.2578]], "relaxed_in": "r²SCAN+rVV10", "before_relaxation": {"source": "a calculated one from the Alexandria database", "space_group": "C2/m", "cell": {"a": 7.127, "b": 12.325, "c": 7.376, "beta": 108.69}, "sites": [["Li", "2a", 0, 0, 0], ["Li", "4g", 0, 0.3409, 0], ["Cr", "4h", 0, 0.1675, 0.5], ["Pa", "2d", 0, 0.5, 0.5], ["Te", "4i", 0.2253, 0, 0.7397], ["Te", "8j", 0.243, 0.1769, 0.259]]}}, "values": {"formation_energy_eV_per_atom": -0.841, "energy_above_hull_meV_per_atom": 31, "cohesive_energy_eV_per_atom": 3.69, "band_gap_eV": 0.0, "states_at_fermi_level_per_eV_per_atom": 0.29, "unenhanced_sommerfeld_coefficient_mJ_per_K2_per_mol_of_atoms": 0.69, "density_g_per_cm3": 6.12, "volume_Å3_per_atom": 25.35, "magnetic_order": "ferromagnetic", "kind_of_order_is_decided_in_this_method": false, "net_moment_μB_per_formula_unit": 8.0, "formation_energy_with_spin_orbit_eV_per_atom": -0.839, "band_gap_with_spin_orbit_eV": 0.0, "states_at_fermi_level_with_spin_orbit_per_eV_per_atom": 0.32, "dimensions_of_bonding": 3, "is_polar": false, "nearest_neighbours_Å": {"Cr–Te": 2.85, "Li–Te": 2.86, "Pa–Te": 3.02}, "neighbours": {"Li1": "6 Te (2 at 2.86 and 4 at 3.03 Å) [LiTe₆ octahedron, angles 86 to 94°]", "Li2": "6 Te (2 at 2.92, 2 at 2.98 and 2 at 3.03 Å) [LiTe₆ octahedron, angles 85 to 97°]", "Cr": "6 Te (4 at 2.85 and 2 at 2.86 Å) [CrTe₆ octahedron, angles 87 to 95°]", "Pa": "6 Te at 3.02 Å [PaTe₆ octahedron]", "Te1": "2 Cr at 2.86 Å, 3 Li (1 at 2.86 and 2 at 2.98 Å) and 1 Pa at 3.02 Å", "Te2": "2 Cr at 2.85 Å, 3 Li (1 at 2.92 and 2 at 3.03 Å) and 1 Pa at 3.02 Å"}, "shortest_distances_of_other_pairs_Å": {"Li–Li": 3.96}, "lowest_mixture_of_other_formulas": [{"formula": "LiCrTe2", "space_group": "P-3m1", "share_of_atoms": 0.556, "formation_energy_eV_per_atom": -0.745, "structure_is_by_analogy": true}, {"formula": "PaTe2", "space_group": "Immm", "share_of_atoms": 0.25, "formation_energy_eV_per_atom": -1.044, "structure_is_by_analogy": true}, {"formula": "Li2Te", "space_group": "Fm-3m", "share_of_atoms": 0.167, "formation_energy_eV_per_atom": -1.178, "structure_is_from": "the Materials Project"}, {"formula": "Cr", "share_of_atoms": 0.028}], "energy_above_that_mixture_meV_per_atom": 31}, "notes_on_the_results": {"notes": ["Through its 6 Te, each Li shares edges with 6 Li, 4 Cr and 2 Pa, and corners with 4 Cr and 2 Pa. Through its 6 Te, Cr shares edges with 6 Li, 3 Cr and 3 Pa, and corners with 6 Li. Through its 6 Te, Pa shares edges with 6 Li and 6 Cr, and corners with 6 Li.", "The formation energy is relative to bcc Li, antiferromagnetic bcc Cr, tetragonal Pa and trigonal Te.", "The moments on protactinium are the spins alone, without the orbital moment, which opposes the spin and is usually as large or larger. The real moments on protactinium, and their order, may be quite different, and in many such metals they vanish.", "The magnetic order is undecided, since the lowest states are too close to rank with confidence."]}, "run_times": {"relaxation_and_ground_state": ["The learned potential PET-OMat, first guess at the structure, which DFT may not use (12 atoms): 8 s on 4 vCPUs (Intel Xeon).", "r²SCAN+rVV10 single point (12 atoms, 32 k-points, spin-polarised): 27 s on 4 vCPUs (Intel Xeon).", "r²SCAN+rVV10 single point, 28 runs (spin-polarised): from 8 s (12 atoms, 96 k-points, light settings) to 80 s (48 atoms, 84 k-points) on 16 vCPUs, summing to 14 min.", "r²SCAN+rVV10 relaxation (12 atoms, 135 k-points, spin-polarised, 6 steps): 29 s on 16 vCPUs (AMD EPYC).", "r²SCAN+rVV10 single point with band energies, 2 runs (12 atoms, 336 k-points, spin-polarised): 45 s (bands at 45 k-points) and 54 s (bands at 241 k-points) on 16 vCPUs (Intel Xeon).", "r²SCAN+rVV10 single point with density of states (12 atoms, 63 k-points, 504-point k-mesh for the density of states, spin-polarised): 25 s on 16 vCPUs (Intel Xeon).", "r²SCAN+rVV10+SOC single point with density of states (12 atoms, 63 k-points, 504-point k-mesh for the density of states): 2.0 min on 16 vCPUs (Intel Xeon).", "Together these used 5.1 vCPU-hours."]}}